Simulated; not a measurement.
{"formula": "ScRhCuZn", "space_group": "I-4m2", "property": "orbital make-up of the electronic states", "method": {"name": "r²SCAN, with Löwdin's projections of the states", "program": "our DFT code", "known_error": "In our tests on 61 crystals, our DFT code and VASP agreed within 0.05 eV on a centre and 1 point on a share nine times in ten, but another choice of orbitals often changes a share by 10 to 60% of itself, and typically moves a centre by 0.1 eV, or by 0.3 for an early metal's d and 0.7 for a metal's p."}, "notes": ["Our DFT code projects the states on free atoms' orbitals, made orthogonal by Löwdin's method, and our own script averages over energy, so counts and shares are approximate.", "A shell's centre is the mean energy of the middle 80% of its filled states, over all its element's atoms, and its marks are the means around their 10% and 90% points. Its count includes its share of the bonds, so a formally empty shell has one too.", "In our tests against measurement (in arXiv:1505.05245 and arXiv:2007.11150), r²SCAN put the d states of Zn and Cd 1.6 to 3.2 eV too high.", "Energies are from the Fermi level, and states are counted down to −12 eV, or −17 for Sc 3d and Zn 3d. A shell may have gaps between its marks, so its centre is a mean and needn't be a level. Weight in a distant band can pull a mark far out, and the centre too.", "Densities of states are of both spins, and are converged to about 5%, except beside narrow peaks and in dips. Those at the Fermi level are averaged over about 0.1 eV, so beside a steep edge they take in its tail.", "The rest of the states lies in shells that aren't named, such as most elements' outer s, or in no orbital, as between the atoms. Most metals' empty p shells aren't projected on, so their neighbours' counts and shares take in part of that weight.", "The d shell of Sc is wide enough to take in part of the neighbours' states, so its weight in the filled states and at the Fermi level can be too high."], "structure": {"cell": {"a": 4.006, "c": 7.294}, "sites": [["Sc", "2a", 0, 0, 0], ["Rh", "2c", 0, 0.5, 0.25], ["Cu", "2d", 0, 0.5, 0.75], ["Zn", "2b", 0, 0, 0.5]], "relaxed_in": "r²SCAN", "starting_structure": "a calculated one from the Alexandria database"}, "values": {"filled_shells": {"Sc 3d": {"electrons_per_atom": 2.0, "centre_eV": -2.53, "lower_mark_eV": -5.4, "upper_mark_eV": -0.4}, "Rh 4d": {"electrons_per_atom": 8.6, "centre_eV": -2.59, "lower_mark_eV": -4.4, "upper_mark_eV": -1.4}, "Cu 3d": {"electrons_per_atom": 9.7, "centre_eV": -3.53, "lower_mark_eV": -4.2, "upper_mark_eV": -2.4}, "Zn 3d": {"electrons_per_atom": 9.9, "centre_eV": -7.46, "lower_mark_eV": -7.6, "upper_mark_eV": -7.2}}, "states_at_the_fermi_level_per_eV_per_atom": 0.4, "mean_states_per_eV_per_atom_in_ranges_from_the_fermi_level": {"−1.5 to 0 eV": 0.43, "−0.3 to 0 eV": 0.36, "0 to 0.3 eV": 0.56, "0 to 1.5 eV": 0.54}, "shares_at_the_fermi_level_percent": {"Sc 3d": 42, "Rh 4d": 16, "Cu 3d": 4, "Zn 3d": 1, "the rest": 37}, "states_at_the_fermi_level_per_eV_per_atom_of_its_element": {"Sc 3d": 0.68, "Rh 4d": 0.26, "Cu 3d": 0.059, "Zn 3d": 0.011}}, "ground_state": {"method": "r²SCAN", "program": "our DFT code", "energy_above_hull_meV_per_atom": 98, "magnetic_order": "none"}, "notes_on_the_results": {"notes": ["Within 1.5 eV of the Fermi level the density of states, per eV and atom and averaged over about 0.1 eV, is highest (0.76) at the lower end of that range. Within 1.5 eV of the Fermi level it is lowest (0.22) at the upper end of that range."]}, "run_times": {"this_property": ["Our DFT code, r²SCAN single point with density of states (4 atoms, 10×10×10 k-mesh, 19×19×19 k-mesh for the density of states): 64 s on 4 vCPUs (Intel Xeon)."]}}